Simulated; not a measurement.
{"formula": "MnRuIrGe", "space_group": "F-43m", "property": "orbital make-up of the electronic states", "method": {"name": "r²SCAN, with Löwdin's projections of the states", "program": "our DFT code", "known_error": "In our tests on 61 crystals, our DFT code and VASP agreed within 0.05 eV on a centre and 1 point on a share nine times in ten, but another choice of orbitals often changes a share by 10 to 60% of itself, and typically moves a centre by 0.1 eV, or by 0.3 for an early metal's d and 0.7 for a metal's p."}, "notes": ["Our DFT code projects the states on free atoms' orbitals, made orthogonal by Löwdin's method, and our own script averages over energy, so counts and shares are approximate.", "A shell's centre is the mean energy of the middle 80% of its filled states, over all its element's atoms, and its marks are the means around their 10% and 90% points. Its count includes its share of the bonds, so a formally empty shell has one too.", "Energies are from the Fermi level, and states are counted down to −12 eV, or −17 for Ge 4s and Ge 4p. A shell may have gaps between its marks, so its centre is a mean and needn't be a level. Weight in a distant band can pull a mark far out, and the centre too.", "Densities of states are of both spins, and are converged to about 5%, except beside narrow peaks and in dips. Those at the Fermi level are averaged over about 0.1 eV, so beside a steep edge they take in its tail.", "The rest of the states lies in shells that aren't named, such as most elements' outer s, or in no orbital, as between the atoms. Most metals' empty p shells aren't projected on, so their neighbours' counts and shares take in part of that weight.", "These states are calculated without spin–orbit coupling, which would split Ir 5d.", "The remaining notes are on the crystal's structure and ground state.", "r²SCAN can give a metal moments that are too large, or that the real one lacks, and can choose the wrong order."], "caution": "The crystal's structure or ground state is in some doubt; see the notes after the results.", "values": {"filled_shells": {"Mn 3d": {"electrons_per_atom": 5.6, "centre_eV": -2.99, "lower_mark_eV": -5.2, "upper_mark_eV": -1.0}, "Ru 4d": {"electrons_per_atom": 7.6, "centre_eV": -2.74, "lower_mark_eV": -5.7, "upper_mark_eV": -0.8}, "Ir 5d": {"electrons_per_atom": 8.1, "centre_eV": -3.57, "lower_mark_eV": -5.9, "upper_mark_eV": -1.2}, "Ge 4s": {"electrons_per_atom": 1.3, "centre_eV": -10.35, "lower_mark_eV": -11.5, "upper_mark_eV": -4.6}, "Ge 4p": {"electrons_per_atom": 2.9, "centre_eV": -5.15, "lower_mark_eV": -7.2, "upper_mark_eV": -2.0}}, "states_at_the_fermi_level_per_eV_per_atom": 0.34, "mean_states_per_eV_per_atom_in_ranges_from_the_fermi_level": {"−1.5 to 0 eV": 0.59, "−0.3 to 0 eV": 0.48, "0 to 0.3 eV": 0.27, "0 to 1.5 eV": 0.51}, "shares_at_the_fermi_level_percent": {"Ru 4d": 39, "Mn 3d": 26, "Ir 5d": 21, "Ge 4p": 6, "Ge 4s": 1, "the rest": 6}, "states_at_the_fermi_level_per_eV_per_atom_of_its_element": {"Mn 3d": 0.35, "Ru 4d": 0.52, "Ir 5d": 0.29, "Ge 4s": 0.012, "Ge 4p": 0.085}}, "structure": {"cell": {"a": 6.023}, "sites": [["Mn", "4a", 0, 0, 0], ["Ru", "4c", 0.25, 0.25, 0.25], ["Ir", "4d", 0.75, 0.75, 0.75], ["Ge", "4b", 0.5, 0.5, 0.5]], "relaxed_in": "r²SCAN", "starting_structure": "a calculated one from the Alexandria database"}, "ground_state": {"method": "r²SCAN", "program": "our DFT code", "energy_above_hull_meV_per_atom": 19, "magnetic_order": "antiferromagnetic"}, "notes_on_the_results": {"notes": ["Within 1.5 eV of the Fermi level the density of states, per eV and atom and averaged over about 0.1 eV, is highest (1.07) at the upper end of that range. Within 1.5 eV of the Fermi level it is lowest (0.23) at +0.35 eV.", "The remaining notes are on the crystal's structure and ground state.", "In its magnetic order, a distortion strains the crystal by up to 0.2% and shifts atoms by up to 0.03 Å, which is averaged out in the structure that is given."]}, "run_times": {"this_property": ["Our DFT code, r²SCAN single point with density of states (16 atoms, 10×10×10 k-mesh, 18×18×18 k-mesh for the density of states, spin-polarised): 5.6 min on 16 vCPUs (AMD EPYC)."]}}